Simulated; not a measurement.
{"formula": "SrZnSn(PO4)2", "space_group": "P-1", "property": "refractive index and optical absorption", "method": {"name": "r²SCAN by independent particles, moved to HSE06's gap, without excitons, local fields, phonons or spin–orbit coupling", "program": "dft", "known_error": "In our tests on 54 crystals with direct gaps over 1.2 eV, it missed the refractive index measured below the gap by 3% on average, while Abbe numbers were about a quarter too high, and absorption near the edge was often only half the measured."}, "notes": ["Coordinates of k are in the reciprocal axes of the conventional cell.", "The remaining notes are on the crystal's structure and ground state.", "The gap in r²SCAN is typically 20 to 30% too narrow, by our tests."], "values": {"refractive_index_at_long_wavelengths": 1.77, "electronic_permittivity": 3.12, "refractive_index_at_589_nm": 1.8, "refractive_index_at_589_nm_by_polarisation": {"at 33° from b": 1.77, "at 35° from c": 1.79, "at 32° from a": 1.83}, "birefringence_at_long_wavelengths": 0.046, "birefringence_at_589_nm": 0.056, "abbe_number": 30, "onset_of_direct_absorption_at_1_per_μm_eV": 4.53, "onset_above_band_gap_eV": 0.01, "onset_of_direct_absorption_at_10_per_μm_eV": 4.53, "direct_absorption_at_589_nm_per_μm": 0, "efficiency_of_an_ideal_solar_cell_0.5_μm_thick_by_direct_absorption_percent": 0.0}, "structure": {"cell": {"a": 5.343, "b": 8.291, "c": 9.474, "alpha": 109.89, "beta": 106.34, "gamma": 93.36}, "sites": [["Sr", "2i", 0.1144, 0.2622, 0.5089], ["Zn", "2i", 0.399, 0.6959, 0.8895], ["Sn", "2i", 0.0083, 0.8383, 0.1144], ["P", "2i", 0.1807, 0.5184, 0.245], ["P", "2i", 0.4513, 0.9776, 0.7365], ["O", "2i", 0.0516, 0.6052, 0.9014], ["O", "2i", 0.1328, 0.7083, 0.2697], ["O", "2i", 0.1704, 0.4918, 0.3937], ["O", "2i", 0.2441, 0.0419, 0.6331], ["O", "2i", 0.3048, 0.8215, 0.7501], ["O", "2i", 0.3061, 0.0676, 0.3169], ["O", "2i", 0.4473, 0.4982, 0.2125], ["O", "2i", 0.4055, 0.8735, 0.0958]], "relaxed_in": "r²SCAN", "starting_structure": "a calculated one from the Alexandria database"}, "ground_state": {"method": "r²SCAN", "program": "dft", "energy_above_hull_meV_per_atom": 38, "magnetic_order": "none"}, "notes_on_the_results": {"notes": ["Every transition is moved up by 0.68 eV, which makes the least direct gap 4.53 eV, as in HSE06. That is also its band gap, to within 0.02 eV.", "The transition across r²SCAN's least direct gap, at the zone-boundary point k = (0.5, −0.5, 0), is allowed: its Kane energy 2|p|²/m is 1.94 eV, as a mean over polarisations.", "Some polarisation reaches 1 per μm at 4.53 eV, and at 5.08 eV all of them do, a spread of 0.55 eV. The first polarisation lies at 39° from a and the last at 42° from c, 85° apart.", "Up to 12 eV, the mean ε₂, smoothed, has peaks of 1.5 at 4.6 eV, 1.8 at 6.0 eV, 2.1 at 6.9 eV and 2.6 at 10.4 eV.", "The onsets share the error of HSE06's gap. In our tests on crystals other than halides to which it gave 4 to 6 eV, HSE06 missed 14 measured band gaps by 0.4 eV on average, nearly always too narrow, and 28 edges of absorption by as much, either way."]}, "run_times": {"this_property": ["HSE06 single point with band energies (26 atoms, 16 k-points, bands at 5 k-points): 37 s on 16 vCPUs (AMD EPYC).", "r²SCAN single point with independent-particle optics, 2 runs (26 atoms, 54 k-points): 22 s (1 k-point for the optics, 56 empty bands) and 5.2 min (90 empty bands) on 16 vCPUs (AMD EPYC).", "Together these used 98 vCPU-minutes."]}}